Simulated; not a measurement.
{"formula": "Cs2CoF6", "space_group": "Fm-3m", "property": "Bader charges", "method": {"name": "r²SCAN+U (U = 2.3 eV on Co), with Bader's analysis of the density", "program": "our DFT code", "known_error": "In our tests on over 100 crystals, our DFT code's and VASP's mean charges of an element differed by 0.01 e in the median, and by about 0.3 e at most, in perchlorates, where our DFT code's match a calculation with all the electrons."}, "notes": ["A Bader charge is not an oxidation state: in a salt it's usually smaller, and in an alloy it also counts how the atoms share the space.", "Our own script averages the atoms' charges, and gives any maximum of the density on a bond between two like atoms of a non-metal or metalloid to those atoms.", "The remaining notes are on the crystal's structure and ground state.", "In our tests on five chlorides and bromides, the gap in r²SCAN with a U was up to 1.5 eV too narrow. We have tested no fluoride, whose gap may be several eV too narrow.", "r²SCAN+U can choose the wrong magnetic order, or give one to a crystal that really has none."], "caution": "The crystal's structure or ground state is in some doubt; see the notes after the results.", "structure": {"cell": {"a": 8.906}, "sites": [["Cs", "8c", 0.25, 0.25, 0.25], ["Co", "4a", 0, 0, 0], ["F", "24e", 0.2012, 0, 0]], "relaxed_in": "r²SCAN+U (U = 2.3 eV on Co)", "starting_structure": "a measured one from the Crystallography Open Database"}, "values": {"mean_charges_e": {"Cs": 0.94, "Co": 1.99, "F": -0.65}, "mean_basin_volumes_Å3": {"Cs": 34.6, "Co": 6.1, "F": 15.2}}, "ground_state": {"method": "r²SCAN+U", "program": "our DFT code", "energy_above_hull_meV_per_atom": 0, "magnetic_order": "ferromagnetic", "kind_of_order_is_decided_in_this_method": false}, "notes_on_the_results": {"notes": ["The basins leave out 6% of the cell, where the density is under 0.001 electrons per bohr³.", "The remaining notes are on the crystal's structure and ground state.", "The magnetic order is undecided, since the lowest states are too close to rank with confidence.", "The gap depends on the order: in r²SCAN+U and on the same k-points, another state, with opposed spins and no net moment, has a gap that is 0.06 eV wider."]}, "run_times": {"this_property": ["Our DFT code, r²SCAN+U single point with Bader charges (9 atoms, 6×6×6 k-mesh, spin-polarised): 30 s on 4 vCPUs (AMD EPYC)."]}}